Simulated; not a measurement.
{"formula": "LuGaO3", "space_group": "P6_3cm", "property": "Seebeck coefficient against doping and temperature", "of": {"carriers": "holes"}, "method": {"name": "Boltzmann equation at a constant relaxation time, on r²SCAN's bands with spin–orbit coupling", "program": "The DFT code and BoltzTraP2 26.3.1", "known_error": "In our only tests with gaps over 1 eV in r²SCAN, on three oxides and TiCoSb, whose gaps reach 2.2 eV, it fell short of all 14 measured coefficients, typically by a third. Our checks add no k-points between the lines that a note describes, so a value can occasionally be off by several times what they show, above all where many bands cross near an edge, as in a supercell."}, "notes": ["r²SCAN puts lutetium's filled 4f level too high, which may make the holes too heavy. In our tests on 66 wide-gap oxides of Lu, their conductivity mass in r²SCAN was typically 1.5 times that on HSE06's bands, and in 20 it was over twice that.", "Each mass is that of one parabolic band with as many holes and the same conductivity or Seebeck coefficient.", "The values without an axis are for grains of all orientations side by side.", "While one sign of carrier conducts, the coefficient depends on how the relaxation time changes with energy, and not on its length. The second set of values has scattering in proportion to the density of states, which in doped crystals missed measurements by more, nearly always falling short, and sometimes had the wrong sign.", "Doping only moves the Fermi level in the static crystal's bands, which is crude at 10²¹ per cm³. Phonon drag and polarons are left out, and whether the crystal can be so doped or so heated isn't calculated.", "The remaining notes are on the crystal's structure and ground state.", "The gap in r²SCAN is typically 20 to 30% too narrow, by our tests."], "caution": "Some of these results are doubtful; see the notes after them.", "structure": {"cell": {"a": 5.933, "c": 11.615}, "sites": [["Lu", "2a", 0, 0, 0], ["Lu", "4b", "1/3", "2/3", 0.0426], ["Ga", "6c", 0.3342, 0, 0.2751], ["O", "2a", 0, 0, 0.2988], ["O", "4b", "1/3", "2/3", 0.2552], ["O", "6c", 0.3048, 0, 0.112], ["O", "6c", 0.3615, 0, 0.4369]], "relaxed_in": "r²SCAN", "starting_structure": "a calculated one from the Materials Project"}, "values": {"net_doping_per_cm3": [1e+18, 1e+19, 1e+20, 1e+21], "seebeck_coefficient_microvolt_per_K": {"300 K": [725, 527, 329, 143], "600 K": [808, 610, 412, 217], "900 K": [853, 655, 457, 260]}, "seebeck_coefficient_with_scattering_by_density_of_states_microvolt_per_K": {"300 K": [684, 486, 288, 90], "600 K": [756, 558, 359, 162], "900 K": [805, 607, 408, 210]}, "seebeck_coefficient_by_axis_microvolt_per_K": {"a": {"300 K": [716, 518, 320, 127], "600 K": [789, 591, 393, 197], "900 K": [836, 637, 439, 242]}, "c": {"300 K": [null, null, null, null], "600 K": [null, null, null, null], "900 K": [null, null, null, null]}}, "conductivity_over_relaxation_time_1e18_per_ohm_m_s": {"300 K": [0.0045, 0.045, 0.44, 3.9], "600 K": [0.0026, 0.026, 0.25, 2.3], "900 K": [0.0016, 0.016, 0.16, 1.5]}, "conductivity_over_relaxation_time_by_axis_1e18_per_ohm_m_s": {"a": {"300 K": [0.0062, 0.062, 0.61, 5.1], "600 K": [0.0032, 0.032, 0.31, 2.7], "900 K": [0.0018, 0.018, 0.18, 1.6]}, "c": {"300 K": [null, null, null, null], "600 K": [null, null, null, null], "900 K": [null, null, null, null]}}, "fermi_level_below_the_valence_band_top_eV": {"300 K": [-0.16, -0.1, -0.04, 0.03], "600 K": [-0.39, -0.27, -0.15, -0.02], "900 K": [-0.64, -0.46, -0.29, -0.1]}, "conductivity_mass_in_electron_masses": {"300 K": [6.3, 6.3, 6.4, 7.3], "600 K": [11, 11, 11, 12], "900 K": [18, 18, 18, 19]}, "seebeck_mass_in_electron_masses": {"300 K": [6.0, 6.0, 6.0, 5.7], "600 K": [5.7, 5.7, 5.7, 5.6], "900 K": [5.4, 5.4, 5.4, 5.3]}, "highest_power_factor_over_relaxation_time_1e10_W_per_m_K2_s": {"300 K": 8.1, "600 K": 11, "900 K": 10}, "doping_at_that_power_factor_per_cm3": {"300 K": 7e+20, "600 K": 1e+21, "900 K": 1e+21}, "seebeck_coefficient_at_that_power_factor_microvolt_per_K": {"300 K": 171, "600 K": 217, "900 K": 260}, "gap_of_these_bands_eV": 3.12}, "ground_state": {"method": "r²SCAN", "program": "dft", "energy_above_hull_meV_per_atom": 12, "magnetic_order": "none"}, "notes_on_the_results": {"notes": ["The holes are so heavy that they may hop rather than move in bands, which the calculation assumes.", "The bands have a gap of 3.12 eV, against a gap of 3.35 eV without spin–orbit coupling.", "Within 0.3 eV of their top, the valence bands have maxima at Γ (one valley), at A (one valley, 0.01 eV lower), at Γ (one valley, 0.09 eV lower), at M (3 valleys, 0.12 eV lower) and further off at other points. Valleys with a barrier of under 15 meV between them count as one. Where two bands cross, the interpolation can make the crossing look like a valley.", "The sums count the calculated bands' states within 1.2 eV of the band edges, with BoltzTraP2's limit on the Fermi function's argument (fd._FD_XMAX) set to 60. For the second set, our script finds the mean squared velocity at each energy in bins of 0.005 meV, on up to eight randomly shifted k-meshes.", "BoltzTraP2 interpolated the bands from 81 k-points that symmetry leaves distinct, and misses further points near the edges by about 2 meV. The crystal's lattice planes lie up to 11.6 Å apart, so each k-point near a band edge was put on a line of 16 across the zone, at right angles to those planes. As a check, the sums were repeated with lines of half as many, and with a Fourier series that is smoother from one line to the next, each time with other random shifts. That changes the given tables of Seebeck coefficients and conductivities by 3% or less, with a coefficient's size taken as at least 86 μV/K and at most 500. Any that it changes by over 5%, or doesn't give, is null, as is an axis's coefficient wherever its conductivity is. So is any mass or power factor that rests on one, or itself changes by over 10%, or whose best doping isn't settled.", "The highest power factor is sought among the dopings of 10¹⁷ to 10²¹ per cm³ that give the coefficient the carriers' own sign, and leave the Fermi level within 0.5 eV of the gap. At 600 and 900 K it is still rising at one of those limits."]}, "run_times": {"this_property": ["r²SCAN+SOC single point with band energies (30 atoms, 32 k-points, bands at 24 k-points): 3.6 min on 4 vCPUs (Intel Xeon Platinum 8488C).", "r²SCAN+SOC single point with band energies (30 atoms, 32 k-points, bands at 27 k-points): 39 s on 16 vCPUs (AMD EPYC).", "r²SCAN+SOC single point with band energies (30 atoms, 32 k-points, bands at 56 k-points): 5.8 min on 16 vCPUs (Intel Xeon).", "BoltzTraP2, band interpolation and Boltzmann transport, 3 runs (30 atoms, 70 bands): from 89 s (45 irreducible k-points) to 1.8 min (81 irreducible k-points) on 4 vCPUs (AMD EPYC), summing to 4.9 min.", "BoltzTraP2, band interpolation and search for valleys (30 atoms, 70 bands, 31 irreducible k-points): 2 s on 4 vCPUs (AMD EPYC).", "Together these used 2.3 vCPU-hours."]}}